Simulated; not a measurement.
{"molecule": "ZrCl4(OMe2)", "what": "The cross section and rate for the ionisation of tetrachloro(dimethyl ether)zirconium by electrons, with its polarisability, in the gas", "formula": "C2H6Cl4OZr", "ligands": {"OMe2": "dimethyl ether"}, "about": "Each species is calculated as one molecule in vacuum, in its lowest form found. Molecules are chosen to fill series, and some have never been made.", "series": ["The ions of MCl4(OMe2), in the gas", "The ions of Zr(OMe2)X4, in the gas", "The ions of ZrCl4L (L neutral), in the gas"], "method": {"structure": "The lowest form found of the neutral, a singlet, from starts that the learned potential OrbMol-v2 proposed. It was relaxed in ωB97X-D3(BJ), in PySCF.", "cross_section": "The binary-encounter-Bethe (BEB) model of Kim and Rudd (Phys. Rev. A 50, 3954), a formula with no fitted constant, on the binding and kinetic energies of Hartree–Fock orbitals from PySCF 2.15.1. Those are in def2-TZVP. The level with the largest share (94%) of the orbital that ωB97X-D3(BJ)'s ion lacks is moved to ωB97M-V's vertical ionisation energy, as is any that lies above that, and the others keep Hartree–Fock's energies, which are often too deep. The rates depend strongly on those levels, so they're rougher than the peak. It's the total over all the ions that a collision gives, but leaves out excitation followed by autoionisation. Orbitals of like energies are listed together. Atoms beyond Ne have that basis uncontracted, and SBKJC core potentials, after Huo and Kim (Chem. Phys. Lett. 319, 576). Ionisation from those cores is left out.", "on_G₀W₀'s_levels": "The same sum, on ωB97X-D3(BJ)'s orbitals in that basis, with their binding energies from PySCF's G₀W₀ (density-fitted, by analytic continuation), and with no level moved. Each estimates a band of the photoelectron spectrum, without spin–orbit coupling, though beyond about 20 eV a real band often breaks up into satellites. Levels that DFT puts deeper than 40 eV only keep DFT's energies, and are marked so. A level's make-up is Löwdin's, in the free atoms' orbitals.", "dipole_and_polarisability": "ωB97M-V without its VV10 term, in PySCF, with all electrons in x2c-TZVPPall and diffuse functions. The polarisability is the electronic part alone, from the dipole in small static fields."}, "checks_against_measurements": ["On 1 measured peak cross section of a transition metal's compound, BEB on Hartree–Fock's levels is off by 0.30 Å² (2.0%), but that is too few to judge. BEB on G₀W₀'s levels is off by 9.7%.", "The rates, and the cross sections away from the peak, aren't checked.", "On 23 measured first photoelectron bands of transition metals' compounds (mostly closed shells), G₀W₀ is off by a mean of 0.25 eV (2.6%) and at most 0.7 eV, which passes the limit of 5% that was set beforehand. Their deeper levels aren't checked.", "On 16 measured polarisabilities (of hydrides, halides, three metallocenes and OsO4), ωB97M-V is off by a mean of 0.31 Å³ (3.6%), which passes the limit of 6% that was set beforehand, as do its trends. It had no case like this one, so this counts as unchecked."], "vertical_ionisation_energy_eV": {"ωB97M-V": 10.97, "PBE0-D3(BJ)": 10.52, "r²SCAN-D4": 10.14, "B2GP-PLYP-D3(BJ)": 10.91}, "Hartree–Fock_orbitals_[binding_eV,kinetic_eV,electrons]": [[12.0, 24.3, 4, "moved to the ionisation energy"], [12.6, 24.5, 4], [13.0, 23.2, 2], [13.0, 27.2, 2], [13.4, 29.1, 2], [13.5, 22.1, 2], [13.6, 25.9, 2], [14.0, 32.7, 4], [14.1, 25.8, 2], [14.5, 24.2, 2], [15.6, 40.5, 2], [15.8, 32.6, 2], [16.3, 28.2, 2], [18.9, 43.6, 2], [19.7, 37.9, 4], [25.4, 42.2, 2], [27.7, 40.3, 2], [28.9, 16.4, 6], [29.4, 14.8, 2], [39.3, 68.4, 2], [43.9, 40.6, 6], [71.4, 27.9, 2], [308.0, 436.0, 4], [561.8, 794.4, 2]], "BEB_cross_section_Å²": {"12 eV": 0.253, "15 eV": 2.26, "20 eV": 7.46, "30 eV": 14.8, "50 eV": 20.9, "70 eV": 22.3, "100 eV": 21.8, "200 eV": 17.3, "500 eV": 10.2, "1000 eV": 6.15}, "its_peak": {"eV": 76, "Å²": 22.4}, "BEB_rate_coefficient_for_Maxwellian_electrons_m³_per_s": {"kT = 2 eV": {"value": 3.1e-16, "with_the_methods'_highest_and_lowest_ionisation_energies": [3.1e-16, 4.1e-16]}, "kT = 3 eV": {"value": 3.3e-15, "with_the_methods'_highest_and_lowest_ionisation_energies": [3.3e-15, 3.8e-15]}, "kT = 5 eV": {"value": 2.5e-14, "with_the_methods'_highest_and_lowest_ionisation_energies": [2.5e-14, 2.8e-14]}, "kT = 10 eV": {"value": 1.4e-13, "with_the_methods'_highest_and_lowest_ionisation_energies": [1.4e-13, 1.5e-13]}}, "on_G₀W₀'s_levels": {"G₀W₀_levels_[binding_eV,kinetic_eV,electrons,make-up]": [[11.2, 24.8, 4, "98% Cl 3p"], [11.7, 23.7, 2, "99% Cl 3p"], [11.7, 39.3, 2, "57% Cl 3p, 30% O 2p"], [11.9, 32.4, 2, "73% Cl 3p"], [12.1, 23.7, 2, "94% Cl 3p"], [12.2, 28.2, 2, "79% Cl 3p"], [12.5, 22.7, 2, "79% Cl 3p"], [12.6, 27.2, 4, "73% Cl 3p"], [13.0, 26.2, 4, "77% Cl 3p"], [13.3, 24.4, 2, "84% Cl 3p"], [14.3, 41.8, 2, "31% O 2p, 28% C 2p"], [14.9, 32.6, 2, "51% C 2p, 34% H 1s"], [15.4, 28.7, 2, "60% C 2p, 36% H 1s"], [17.6, 44.7, 2, "39% C 2p, 36% O 2p"], [17.8, 35.8, 4, "41% C 2p, 32% O 2p"], [22.7, 43.5, 2, "35% H 1s, 34% C 2s"], [24.1, 16.5, 6, "90% Cl 3s"], [24.5, 14.9, 2, "85% Cl 3s"], [24.7, 41.8, 2, "46% C 2s, 27% H 1s"], [33.5, 68.7, 2, "61% O 2s"], [38.6, 40.4, 6, "97% Zr 4p"], [62.8, 27.9, 2, "98% Zr 4s", "DFT's"], [281.8, 435.6, 4, "99% C 1s", "DFT's"], [525.3, 793.8, 2, "100% O 1s", "DFT's"]], "BEB_cross_section_Å²": {"12 eV": 0.259, "15 eV": 3.44, "20 eV": 9.45, "30 eV": 17.7, "50 eV": 24.3, "70 eV": 25.5, "100 eV": 24.7, "200 eV": 19.4, "500 eV": 11.3, "1000 eV": 6.79}, "its_peak": {"eV": 72, "Å²": 25.5}, "BEB_rate_coefficient_for_Maxwellian_electrons_m³_per_s": {"kT = 2 eV": 4.4e-16, "kT = 3 eV": 4.4e-15, "kT = 5 eV": 3.2e-14, "kT = 10 eV": 1.8e-13}, "agreement": "Its first level, at 11.15 eV, is 1% above ωB97M-V's vertical ionisation energy without its spin–orbit shift. Its peak is 14% above that on Hartree–Fock's levels, and its rate at kT = 3 eV is 35% above theirs."}, "in_ωB97M-V": {"dipole_moment_D": 5.67, "mean_polarisability_Å³": 19.0}, "atoms_in_ωB97X-D3(BJ)_Å": "Zr 0.000 0.000 0.000; Cl 0.573 -0.706 -2.160; Cl -0.664 2.236 0.342; Cl 2.166 0.247 0.822; Cl -0.702 -1.662 1.497; C -2.552 0.551 -2.034; O -2.221 -0.110 -0.802; C -3.304 0.000 0.135; H -2.680 1.631 -1.856; H -1.731 0.378 -2.737; H -3.482 0.119 -2.434; H -3.031 -0.571 1.029; H -3.468 1.058 0.394; H -4.213 -0.428 -0.316", "run_times": ["ωB97X-D3(BJ) relaxations of a neutral species, with its vibrations, and its single points in four functionals and with spin–orbit coupling, and its ions at that structure, its Hartree–Fock orbitals and its dipole in small fields, in PySCF (14 atoms): 1,629 s on 8 vCPUs (AMD EPYC).", "ωB97X-D3(BJ) single points of a neutral and its cation, with the neutral's Hartree–Fock orbitals and G0W0 levels, in PySCF (14 atoms): 284 s on 8 vCPUs (AMD EPYC)."]}